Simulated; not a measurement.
{"formula": "BaAlSiH", "space_group": "P3m1", "property": "Raman spectrum", "method": {"name": "harmonic modes at Γ, from force constants, Born charges and Raman tensors by perturbation theory in r²SCAN, with Placzek's formula for a powder's areas at 532 nm and 300 K, off resonance", "program": "The DFT code, with our own scripts for the modes, their symmetries and their areas", "known_error": "In our tests on 40 insulators, half of 110 measured Raman lines were met within 1.4%, and nine in ten within 7%; the line of largest area was the one that is measured strongest in 8 of 10 crystals (whose spectra we took from memory), and no efficiency was set against a measured one."}, "notes": ["Strongest means of largest area. Widths aren't calculated, and a narrow line may stand taller.", "Only a few kinds of bond are examined in naming a mode's motion, so it may also stretch others.", "Stability away from Γ wasn't calculated."], "caution": "Some of these results are doubtful; see the notes after them.", "structure": {"cell": {"a": 4.318, "c": 5.257}, "sites": [["Ba", "1a", 0, 0, 0], ["Al", "1b", "1/3", "2/3", 0.4622], ["Si", "1c", "2/3", "1/3", 0.5419], ["H", "1b", "1/3", "2/3", 0.1338]], "relaxed_in": "r²SCAN", "starting_structure": "a calculated one from the Materials Project"}, "values": {"lines_allowed_by_symmetry": 6, "strongest_line_cm-1": 140, "strongest_line_percent_of_area": 40, "strongest_line_efficiency_1e-9_per_cm_per_sr": 7400, "total_efficiency_1e-9_per_cm_per_sr": 18000, "lines": [{"frequency_cm-1": 140, "symmetry": "E", "area_percent_of_strongest": 100, "kinetic_energy_and_motion": "Si 37%, Al 34%, Ba 29%"}, {"frequency_cm-1": 150, "symmetry": "A1", "area_percent_of_strongest": 55, "kinetic_energy_and_motion": "Si 61%, Ba 26%"}, {"frequency_cm-1": 247, "symmetry": "A1", "area_percent_of_strongest": 65, "kinetic_energy_and_motion": "Al 72%, Si 24%; shifts AlH groups"}, {"frequency_cm-1": 389, "symmetry": "E", "area_percent_of_strongest": 6, "kinetic_energy_and_motion": "Al 52%, Si 48%; stretches Al–Si"}, {"frequency_cm-1": 870, "symmetry": "E", "area_percent_of_strongest": 7, "kinetic_energy_and_motion": "H 99%; turns AlH groups"}, {"frequency_cm-1": 1309, "symmetry": "A1", "area_percent_of_strongest": 15, "kinetic_energy_and_motion": "H 97%; stretches Al–H"}], "optical_modes_by_where_symmetry_allows_them": {"Raman and infrared": "3A1 + 3E"}, "mean_electronic_permittivity": 12.03}, "ground_state": {"method": "r²SCAN", "program": "dft", "energy_above_hull_meV_per_atom": 0, "magnetic_order": "none"}, "notes_on_the_results": {"notes": ["With a least direct gap of only 1.39 eV in r²SCAN, the Raman strengths are rough, and in our test a gap of 1.2 eV gave ZnO the wrong strongest line. They grow fast as a gap narrows, so any error in the gap shows in them, and a laser of 2.33 eV that is near the real gap, or above it, gives other strengths, by resonance.", "Polar modes are given at their transverse frequencies, with only the Raman area that is scattered within about 15 cm⁻¹ of those. Their longitudinal and oblique waves scatter at other frequencies, up to 1364 cm⁻¹, and are left out of the lines, the total and the shares.", "The remaining notes are on the crystal's structure and ground state.", "At its size, the gap in r²SCAN is typically 20 to 40% too narrow, by our tests, and can be under half the real one."]}, "run_times": {"this_property": ["r²SCAN DFPT Γ-point phonons, permittivity and Born charges with their ground state (4 atoms, 288 k-points, 972-point k-mesh for the density and further k-points of its own for the field's response): 15 s on 16 vCPUs (AMD EPYC).", "r²SCAN DFPT Raman tensors and χ⁽²⁾ with their ground state (4 atoms, 180 k-points, 1,440-point k-mesh for the density and further k-points of its own for the field's response): 98 s on 16 vCPUs (AMD EPYC).", "Together these used 30 vCPU-minutes."]}}